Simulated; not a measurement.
{"formula": "FeSeS", "space_group": "P2_13", "property": "Bader charges", "method": {"name": "r²SCAN, with Bader's analysis of the density", "program": "our DFT code", "known_error": "In our tests on over 100 crystals, our DFT code's and VASP's mean charges of an element differed by 0.01 e in the median, and by about 0.3 e at most, in perchlorates, where our DFT code's match a calculation with all the electrons."}, "notes": ["A Bader charge is not an oxidation state: in a salt it's usually smaller, and in an alloy it also counts how the atoms share the space.", "Our own script averages the atoms' charges, and gives any maximum of the density on a bond between two like atoms of a non-metal or metalloid to those atoms."], "structure": {"cell": {"a": 5.589}, "sites": [["Fe", "4a", 0.2589, 0.2589, 0.2589], ["Se", "4a", 0.629, 0.629, 0.629], ["S", "4a", 0.8677, 0.8677, 0.8677]], "relaxed_in": "r²SCAN", "starting_structure": "a calculated one from the Open Quantum Materials Database"}, "values": {"mean_charges_e": {"Fe": 0.71, "Se": -0.17, "S": -0.53}, "mean_basin_volumes_Å3": {"Fe": 9.8, "Se": 17.6, "S": 16.3}}, "ground_state": {"method": "r²SCAN", "program": "our DFT code", "energy_above_hull_meV_per_atom": 52, "magnetic_order": "none"}, "notes_on_the_results": {"notes": ["The remaining notes are on the crystal's structure and ground state.", "Another structure of this formula, one from Alexandria in space group P2_1/c, lies 25 meV per atom below the crystal.", "At its size, the gap in r²SCAN is typically 20 to 40% too narrow, by our tests, and can be under half the real one."]}, "run_times": {"this_property": ["Our DFT code, r²SCAN single point with Bader charges (12 atoms, 250 k-points): 20 s on 4 vCPUs (AMD EPYC)."]}}